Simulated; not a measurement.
{"formula": "NiSnS", "space_group": "Pca2_1", "property": "band gap", "method": {"name": "HSE06, without phonons or spin–orbit coupling, but for the values that name the coupling", "program": "dft", "known_error": "In our tests HSE06 closed several narrow gaps, of up to 0.3 eV, and an optical one of 0.75 eV. A zero can also be false where the real crystal has a lower symmetry."}, "notes": ["The calculation keeps the crystal's symmetry, so it could miss a gap that needs orbitals or charges to order, or atoms to pair."], "caution": "The crystal's structure or ground state is in some doubt; see the notes after the results.", "values": {"band_gap_eV": 0.0, "band_gap_with_spin_orbit_eV": 0.0}, "structure": {"cell": {"a": 5.903, "b": 5.883, "c": 5.884}, "sites": [["Ni", "4a", 0.0193, 0.219, 0], ["Sn", "4a", 0.1227, 0.6324, 0.1163], ["S", "4a", 0.1266, 0.1219, 0.366]], "relaxed_in": "r²SCAN", "starting_structure": "a calculated one from the Alexandria database"}, "ground_state": {"method": "r²SCAN", "program": "dft", "energy_above_hull_meV_per_atom": 6, "band_gap_eV": 0.0, "band_gap_with_spin_orbit_eV": 0.0, "magnetic_order": "none"}, "notes_on_the_results": {"notes": ["The bands touch, cross or nearly do, so any gap is under 0.05 eV.", "The band edges aren't followed once the gap has closed, so how far the bands overlap or have crossed is unknown.", "When HSE06 is made self-consistent with spin–orbit coupling, any gap is still under 0.05 eV.", "The remaining notes are on the crystal's structure and ground state.", "The crystal lies 6 meV per atom above another structure of this formula, one built by analogy with a form of PtSnS, in space group P2_13.", "The ground state's bands, in r²SCAN, touch or overlap only slightly, and that functional can close a real gap."]}, "run_times": {"this_property": ["HSE06 single point with band energies (12 atoms, 5×5×5 k-mesh, bands at 6 k-points): 42 s on 16 vCPUs (AMD EPYC).", "HSE06 single point (12 atoms, 5×5×5 k-mesh): 29 s on 16 vCPUs (AMD EPYC).", "HSE06+SOC single point with band energies (12 atoms, 5×5×5 k-mesh, bands at 2 k-points): 3.9 min on 32 vCPUs (AMD EPYC).", "Together these used 2.4 vCPU-hours."]}}